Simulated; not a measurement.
{"formula": "Ti3V3N", "space_group": "Fd-3m", "property": "optical response and colour of a metal", "method": {"name": "r²SCAN", "program": "dft", "known_error": "In our tests on 21 metals, its reflectance near 633 nm missed the measured one by 4 percentage points in the median, but by 19 to 28 in copper, TiN and AuAl₂, and in an earlier test by 38 in VN."}, "notes": ["The spectrum is that of independent particles, without local fields or spin–orbit coupling. The free electrons' damping isn't calculated, but taken as 0.1 eV. The transitions between bands are smeared by 0.1 eV, and their lifetimes, which would smooth peaks and dips, are left out.", "A reflectance is a flat surface's at normal incidence, and the colour is that of its mirror reflection in daylight. They and ε are means over polarisations. The film is free-standing and has that mean ε, and the sunlight is AM1.5G. The sphere is far smaller than the wavelength, and a value for a range is a mean over photon energy. The dip is the lowest clear local minimum from 390 to 750 nm, and its place is only rough.", "The lowest plasmon is taken as the first energy at which ε₁ rises through zero with an ε₂ under 2, or under 5 if that zero is sharp. The strongest peak of energy loss can lie far higher. Over 8 eV ε₁ often grazes zero, so the plasmon can be many eV wide, and another zero could have counted. Its energy hasn't been tested against measurement."], "structure": {"origin_choice": 2, "cell": {"a": 11.429}, "sites": [["Ti", "48f", 0.4412, 0.125, 0.125], ["V", "16c", 0, 0, 0], ["V", "32e", 0.2072, 0.2072, 0.2072], ["N", "16d", 0.5, 0.5, 0.5]], "relaxed_in": "r²SCAN", "starting_structure": "a calculated one from the Alexandria database"}, "values": {"unscreened_plasma_energy_of_free_electrons_eV": 2.0, "lowest_plasmon_eV": 12.15, "interband_onset_eV": null, "reflectance_percent": {"450 nm": 58, "550 nm": 60, "633 nm": 60, "650 nm": 59}, "permittivity_at_633_nm": {"ε1": 2.5, "ε2": 32}, "dip_in_reflectance": {"wavelength_nm": 700, "reflectance_percent": 56}, "interband_ε2": {"0.5 eV": 104, "0.75 eV": 69, "1 eV": 52, "1.25 eV": 30, "1.5 eV": 28, "2 eV": 32, "3 eV": 16, "5 eV": 7.7}, "colour_CIELAB": {"L*": 82, "a*": 1, "b*": 2, "C*": 2}, "sunlight_absorbed_by_an_opaque_piece_percent": 38, "daylight_through_a_10_nm_film_percent": 16, "absorption_of_a_small_sphere_in_water_um2_per_um3": {"400 to 700 nm": 12, "700 to 1350 nm": 4.4}, "mean_interband_ε2_from_800_to_2500_nm": 53}, "ground_state": {"method": "r²SCAN", "program": "dft", "energy_above_hull_meV_per_atom": 83, "magnetic_order": "none"}, "notes_on_the_results": {"notes": ["The mean ε₁ first rises through zero at 1.36 eV, but with an ε₂ of 28 that is too damped to count as a plasmon. The lowest zero that is sharp, or has little loss, is the plasmon at 12.15 eV.", "Up to 8 eV, the mean ε₂ of the transitions between bands has local peaks of 18 at 3.7 eV and 5.0 at 7.6 eV. It is already over 1 at 0.3 eV, the lowest energy that is looked at, so no onset is given. A clear window, in which it stays under 1 just above the plasmon, is looked for only where the plasmon lies under 5 eV.", "Between 0.5 and 5 eV, a small sphere of it in water absorbs with its most prominent peak at 3.16 eV, where its cross-section for each volume is 24 μm² per μm³ and ε is −1.9 + 14i. By 5 eV that cross-section has risen further, to 61. The sphere's plasmon needs ε₁ near −3.5 and a small ε₂."]}, "run_times": {"this_property": ["r²SCAN single point with independent-particle optics (28 atoms, 6×6×6 k-mesh, 399 bands, k·p interpolation between the k-points): 4.8 min on 4 vCPUs (Intel Xeon)."]}}